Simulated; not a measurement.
{"material": "amorphous SiO₂/largely crystalline HfO₂ with an oxide layer of 50% Ho and 50% Tl", "family": "dipole layers between amorphous silica and largely crystalline hafnia", "design": {"dopant": "Ho", "codopant": "Tl", "share": 50}, "added_cations_1e14_per_cm2": {"Ho": 3.63, "Tl": 3.63}, "method": "Learned potentials made this structure. NEP89 quenched the two films, and PET-MAD relaxed them, and then, with every mass set to 25 u, melted the middle of the stack at 5000 K, held it at 3200 K for 4.5 ps, cooled it to 1400 K in 9 ps and then to 100 K, and relaxed it. r²SCAN in our DFT code at 500 eV (PAW, Γ point, dipole correction) then relaxed it for up to 12 steps, towards 0.12 eV/Å. Atoms tagged 0 stayed where the potentials put them, and those tagged 2 moved as one body. The undoped stacks' and crystalline oxides' values were calculated beforehand in our DFT code, with the same PAW files. A threshold shift is the vacuum step of a blank, which is the same stack with a layer of HfO₂, less this stack's. The learned potential is poor for open 4f shells, so it melted Y in place of Ho, and only the DFT relaxation tells the two apart. There Ho is trivalent, with its 4f electrons held in the core, so their levels are left out of the gap.", "check_against_measurements": "This method missed its check: for six elements, differences between mean shifts were 0.32 V off, where 0.25 was allowed and predicting no change gives 0.44. That supports a large change's direction, and not its size. The other quantities are unchecked. No measured shift was compared for Ho. No measured shift was compared for Tl.", "limits": "There is no silicon channel, gate metal or fixed charge, and the layer was put at the interface by hand. The potentials have no explicit long-range electrostatics. PET-MAD's energies favour large dipoles more than r²SCAN's do, so it probably exaggerates differences between layers. The slab's free faces can set its gap. The melt's height is fixed by an assumed volume for each oxide, which the added thickness mostly repeats.", "note": "This is one small glass. Its step scatters from glass to glass by 0.6 to 1.2 V, depending on the layer, so only the mean of many is a prediction. A state's shares are as our DFT code divides it among the atoms, and another division would give other shares.", "caution": "Some of these results are doubtful; see the notes after them.", "zero_of_the_shifts": "The blank only adds HfO₂ to HfO₂, which should shift nothing, yet its vacuum step lies 0.26 ± 0.05 V from that of the stack with no layer, for an unknown cause. So the zero of these shifts is unsure by about that much, and those from the blank were mostly more negative than the measured ones.", "threshold_shift_of_all_cells_V": {"mean": -0.807, "standard_error": 0.076, "cells": 126, "mean_from_the_stack_with_no_layer": -0.536}, "r2SCAN": {"vacuum_step_hafnia_less_silica_eV": -0.193, "slab_gap_eV": 3.436, "highest_filled_state_shares": {"Si": 0.01, "O": 0.94, "Hf": 0.02, "Tl": 0.01, "Ho": 0.02}, "lowest_empty_state_shares": {"Si": 0.01, "O": 0.34, "Hf": 0.07, "Tl": 0.57, "Ho": 0.01}, "threshold_shift_V": -1.673, "largest_force_left_eV_per_angstrom": 0.079, "dopants": {"Ho": {"effective_coordination_number": 5.54, "oxygen_bond_angstrom": 2.284, "share_of_its_oxygens_on_Si": 0.5, "share_of_its_oxygens_on_Hf": 0.56}, "Tl": {"effective_coordination_number": 3.92, "oxygen_bond_angstrom": 2.704, "share_of_its_oxygens_on_Si": 0.69, "share_of_its_oxygens_on_Hf": 0.31}}, "Si_O_Si_bridges": 43, "oxygens_on_one_Si": 10, "O_O_bonds": 0}, "structure_from_the_learned_potentials": {"cell_angstrom": [10.5, 10.5, 29.0], "elements": "Si O O O O Si O Si O O O O O O O O Si O O O O Si Si O Si Si Si Si O O O O O O O O O Si O O O Si Si O O O Si O Si Si Si Si O O Si O O O O O O O Si Si O O Si Si O Si O O O O O O O Hf O O O O O O Hf Hf Hf Hf Hf Hf Hf O O Hf Hf Hf Hf Hf Hf Hf Hf Hf Hf O O O O O Hf O O O Hf O O Hf O O O O O O O O O O O O O Hf O O Hf O O O O O Hf O O O O O O Tl O O O O Ho O O O Ho Tl Ho Tl Ho Tl", "tags": "0000011001100101111111111000100010000001101111100111010010010100111111102211121211121211122221211111122122122111212211122212221222112222111221121111111111111111", "positions_angstrom": [[9.438, 1.567, 7.327], [3.667, 6.087, 7.486], [10.252, 8.343, 5.706], [7.912, 2.169, 7.48], [0.241, 3.894, 8.608], [9.859, 9.096, 11.804], [5.145, 3.324, 13.768], [0.986, 3.529, 7.235], [6.335, 0.138, 7.241], [6.554, 5.381, 11.317], [6.451, 10.491, 11.376], [3.45, 8.221, 9.01], [4.907, 9.695, 5.35], [1.265, 1.93, 10.882], [9.073, 8.654, 8.206], [8.443, 4.348, 12.626], [10.051, 4.48, 12.68], [7.364, 2.196, 14.618], [0.044, 4.979, 11.144], [4.133, 0.926, 14.171], [10.415, 5.433, 13.922], [6.312, 6.867, 10.73], [6.14, 3.188, 15.075], [8.358, 8.98, 12.359], [9.855, 4.802, 9.626], [6.342, 1.71, 7.597], [2.511, 9.424, 8.42], [1.383, 8.343, 5.91], [0.391, 8.636, 12.941], [2.467, 2.821, 7.357], [5.47, 8.047, 7.29], [5.261, 2.635, 6.78], [6.692, 4.702, 15.322], [9.355, 0.16, 6.546], [1.267, 4.969, 6.561], [10.402, 2.577, 6.471], [9.43, 6.233, 8.946], [3.481, 10.419, 5.761], [10.253, 1.352, 8.721], [1.744, 10.253, 9.551], [5.238, 6.555, 9.564], [2.72, 5.62, 6.24], [4.176, 2.173, 13.167], [8.452, 4.061, 9.965], [5.912, 1.667, 9.217], [5.946, 7.921, 11.92], [1.372, 2.048, 12.514], [7.583, 8.795, 5.961], [6.082, 9.27, 6.426], [5.958, 1.456, 10.842], [6.772, 9.294, 12.473], [9.029, 7.671, 9.444], [2.229, 6.995, 5.476], [10.046, 0.026, 11.044], [9.071, 9.065, 6.617], [2.196, 9.582, 5.191], [1.393, 0.676, 13.306], [1.453, 8.596, 7.516], [3.56, 4.339, 5.573], [7.535, 7.601, 9.997], [3.37, 10.364, 7.402], [10.086, 8.023, 10.598], [4.518, 7.212, 8.299], [3.714, 2.834, 6.26], [6.409, 9.482, 14.019], [8.363, 0.934, 16.845], [8.678, 1.704, 15.43], [7.534, 4.091, 11.312], [4.544, 1.696, 11.623], [0.548, 0.768, 10.013], [6.892, 2.643, 11.42], [3.457, 1.497, 5.33], [0.284, 9.853, 21.782], [3.788, 2.08, 21.99], [0.325, 8.734, 18.147], [7.342, 8.406, 18.275], [8.834, 0.696, 19.526], [7.287, 0.607, 23.371], [5.532, 3.528, 20.105], [7.282, 9.853, 21.784], [5.474, 0.823, 19.974], [8.912, 7.648, 16.191], [2.028, 3.491, 20.213], [5.534, 7.014, 23.802], [7.418, 4.708, 19.574], [3.786, 0.606, 23.37], [9.244, 2.257, 18.219], [7.124, 10.034, 19.579], [2.009, 7.443, 18.552], [2.035, 8.444, 22.267], [9.036, 3.198, 22.286], [9.033, 4.572, 23.756], [2.036, 1.757, 23.806], [9.158, 7.368, 18.401], [5.535, 8.444, 22.266], [0.198, 10.101, 19.635], [2.036, 2.206, 18.66], [5.434, 2.168, 18.333], [5.316, 7.625, 18.243], [3.905, 4.903, 19.646], [3.757, 10.17, 19.709], [7.284, 5.864, 23.381], [3.784, 5.864, 23.381], [8.065, 5.62, 17.8], [9.034, 7.013, 23.802], [5.534, 9.818, 23.734], [2.089, 6.007, 19.979], [2.033, 4.572, 23.755], [5.536, 3.196, 22.287], [5.423, 8.713, 20.058], [5.556, 8.191, 16.309], [2.02, 0.751, 20.057], [0.284, 5.863, 23.38], [5.751, 5.967, 19.427], [3.783, 4.604, 21.802], [0.286, 0.607, 23.37], [5.379, 2.457, 16.298], [7.299, 3.058, 18.297], [3.627, 8.851, 18.135], [0.284, 4.605, 21.8], [5.535, 4.572, 23.755], [7.285, 4.606, 21.8], [2.014, 8.718, 20.141], [0.285, 2.082, 21.991], [9.038, 9.816, 23.735], [2.034, 7.013, 23.8], [0.458, 3.518, 18.175], [3.785, 7.328, 21.985], [0.284, 7.327, 21.983], [9.035, 8.443, 22.267], [9.102, 6.01, 19.99], [9.153, 3.433, 20.058], [2.037, 3.196, 22.287], [9.036, 1.756, 23.808], [7.285, 7.327, 21.984], [7.287, 2.082, 21.992], [9.42, 3.071, 16.011], [3.721, 3.463, 18.269], [0.324, 4.881, 19.706], [5.538, 1.756, 23.809], [2.036, 9.819, 23.735], [3.687, 6.323, 18.033], [9.08, 8.732, 20.104], [3.78, 9.852, 21.782], [2.714, 2.894, 12.931], [3.382, 9.583, 12.753], [3.576, 0.968, 17.979], [0.444, 1.006, 18.084], [0.152, 3.009, 12.986], [9.371, 0.48, 14.658], [4.271, 10.246, 16.138], [6.123, 0.086, 17.725], [0.414, 6.212, 18.042], [2.591, 9.229, 15.363], [8.677, 5.392, 15.759], [1.861, 6.687, 12.36], [7.497, 9.345, 16.078], [1.446, 3.845, 15.506], [0.638, 9.745, 14.777], [4.914, 6.56, 14.572]]}, "structure_after_r2SCAN": {"cell_angstrom": [10.5, 10.5, 29.0], "elements": "Si O O O O Si O Si O O O O O O O O Si O O O O Si Si O Si Si Si Si O O O O O O O O O Si O O O Si Si O O O Si O Si Si Si Si O O Si O O O O O O O Si Si O O Si Si O Si O O O O O O O Hf O O O O O O Hf Hf Hf Hf Hf Hf Hf O O Hf Hf Hf Hf Hf Hf Hf Hf Hf Hf O O O O O Hf O O O Hf O O Hf O O O O O O O O O O O O O Hf O O Hf O O O O O Hf O O O O O O Tl O O O O Ho O O O Ho Tl Ho Tl Ho Tl", "tags": "0000011001100101111111111000100010000001101111100111010010010100111111102211121211121211122221211111122122122111212211122212221222112222111221121111111111111111", "positions_angstrom": [[9.438, 1.567, 7.327], [3.667, 6.087, 7.486], [10.252, 8.343, 5.706], [7.912, 2.169, 7.48], [0.241, 3.894, 8.608], [9.787, 9.17, 11.847], [5.196, 3.67, 13.302], [0.986, 3.529, 7.235], [6.335, 0.138, 7.241], [6.557, 5.425, 11.287], [6.453, 10.54, 11.09], [3.45, 8.221, 9.01], [4.907, 9.695, 5.35], [1.242, 1.915, 10.88], [9.073, 8.654, 8.206], [8.527, 4.522, 12.5], [10.134, 4.614, 12.54], [7.45, 2.578, 14.19], [0.139, 5.017, 11.017], [4.109, 1.302, 13.997], [10.526, 5.698, 13.655], [6.29, 6.908, 10.718], [6.282, 3.677, 14.54], [8.264, 9.055, 12.371], [9.858, 4.809, 9.584], [6.342, 1.71, 7.597], [2.511, 9.424, 8.42], [1.383, 8.343, 5.91], [0.351, 8.82, 12.978], [2.467, 2.821, 7.357], [5.47, 8.047, 7.29], [5.261, 2.635, 6.78], [6.837, 5.191, 14.704], [9.355, 0.16, 6.546], [1.267, 4.969, 6.561], [10.402, 2.577, 6.471], [9.43, 6.233, 8.946], [3.481, 10.419, 5.761], [10.253, 1.352, 8.721], [1.721, 10.236, 9.552], [5.225, 6.552, 9.557], [2.72, 5.62, 6.24], [4.179, 2.469, 12.919], [8.455, 4.085, 9.908], [5.887, 1.785, 9.152], [5.896, 8.016, 11.853], [1.366, 2.159, 12.499], [7.583, 8.795, 5.961], [6.082, 9.27, 6.426], [5.976, 1.554, 10.747], [6.682, 9.445, 12.292], [9.018, 7.671, 9.452], [2.229, 6.995, 5.476], [9.97, 0.048, 11.002], [9.071, 9.065, 6.617], [2.196, 9.582, 5.191], [1.408, 0.862, 13.406], [1.453, 8.596, 7.516], [3.56, 4.339, 5.573], [7.509, 7.623, 9.959], [3.37, 10.364, 7.402], [10.009, 8.036, 10.668], [4.518, 7.212, 8.299], [3.714, 2.834, 6.26], [6.238, 9.954, 13.727], [8.473, 1.417, 16.47], [8.775, 2.099, 15.0], [7.555, 4.154, 11.26], [4.543, 1.826, 11.446], [0.527, 0.764, 10.015], [6.956, 2.681, 11.361], [3.457, 1.497, 5.33], [0.514, 10.49, 21.165], [4.018, 2.716, 21.373], [0.523, 9.384, 17.404], [7.589, 9.029, 17.697], [9.09, 1.307, 19.026], [7.516, 1.244, 22.754], [5.723, 4.127, 19.493], [7.512, 10.489, 21.167], [5.73, 1.436, 19.377], [9.184, 8.286, 15.603], [2.253, 4.134, 19.596], [5.764, 7.65, 23.185], [7.616, 5.299, 18.994], [4.016, 1.242, 22.753], [9.434, 2.844, 17.683], [7.36, 10.676, 18.973], [2.25, 8.073, 17.821], [2.265, 9.081, 21.65], [9.265, 3.834, 21.669], [9.263, 5.208, 23.139], [2.266, 2.394, 23.189], [9.38, 7.973, 17.797], [5.765, 9.08, 21.649], [0.445, 10.688, 19.027], [2.241, 2.781, 18.084], [5.608, 2.776, 17.754], [5.615, 8.165, 17.777], [4.075, 5.493, 19.044], [4.005, 10.786, 19.131], [7.514, 6.5, 22.764], [4.014, 6.501, 22.764], [8.153, 6.286, 17.208], [9.264, 7.649, 23.185], [5.763, 10.455, 23.116], [2.305, 6.655, 19.296], [2.263, 5.208, 23.138], [5.766, 3.832, 21.67], [5.712, 9.347, 19.507], [5.762, 8.545, 15.827], [2.246, 1.373, 19.495], [0.514, 6.5, 22.763], [5.943, 6.552, 18.953], [4.013, 5.24, 21.184], [0.516, 1.244, 22.753], [5.517, 3.104, 15.808], [7.497, 3.652, 17.736], [3.933, 9.382, 17.665], [0.514, 5.242, 21.183], [5.764, 5.208, 23.138], [7.515, 5.242, 21.183], [2.174, 9.33, 19.465], [0.515, 2.718, 21.374], [9.268, 10.453, 23.118], [2.264, 7.65, 23.183], [0.657, 4.116, 17.586], [4.015, 7.964, 21.368], [0.514, 7.963, 21.366], [9.265, 9.079, 21.65], [9.322, 6.612, 19.351], [9.367, 4.062, 19.458], [2.267, 3.832, 21.67], [9.266, 2.392, 23.191], [7.514, 7.963, 21.367], [7.517, 2.718, 21.375], [9.504, 3.497, 15.53], [3.899, 4.043, 17.677], [0.555, 5.514, 19.09], [5.768, 2.393, 23.192], [2.266, 10.455, 23.118], [3.945, 6.878, 17.397], [9.372, 9.317, 19.474], [4.01, 10.489, 21.165], [2.69, 3.114, 12.702], [3.197, 9.828, 12.673], [3.762, 1.517, 17.413], [0.659, 1.591, 17.485], [0.148, 3.14, 12.926], [9.32, 0.726, 14.326], [4.393, 10.526, 15.72], [6.203, 0.56, 17.11], [0.617, 6.821, 17.393], [2.591, 9.296, 15.305], [8.76, 5.922, 15.208], [1.864, 6.942, 12.042], [7.6, 9.898, 15.538], [1.752, 4.484, 15.183], [0.529, 9.837, 14.928], [4.577, 6.823, 14.637]]}, "notes_on_the_results": {"known_limit": "Where our DFT code holds a lanthanide's 4f shell in the core, it uses pslibrary's PAW files with an added f projector. That projector was set by agreement with VASP, so a repeat in VASP isn't wholly independent. "}, "run_times": ["melt and quench of 2 cells with the learned potential PET-MAD, 64 runs (160 atoms): 2,707 to 10,926 s each on 4 vCPUs (AMD EPYC, Intel Xeon).", "r²SCAN relaxation in our DFT code, 126 runs (160 atoms): 123 to 1,698 s each on 16 vCPUs (AMD EPYC, Intel Xeon).", "HSE06 single point in our DFT code, 4 runs (160 atoms): 469 to 783 s each on 16 vCPUs (AMD EPYC, Intel Xeon)."]}